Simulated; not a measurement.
{"formula": "TmAu3", "space_group": "Pmmn", "property": "relaxed structure and ground state", "method": {"name": "AM05", "program": "VASP 6.6.1", "in_general": "The crystal is relaxed with density functional theory in VASP, a plane-wave PAW code, using AM05, a GGA functional, with spin. DFT starts from a learned potential's guess (PET-MAD or PET-OMat) where that lies near the starting structure, and from the starting structure too where the guess goes far. A few collinear magnetic orders are tried wherever a moment survives, and the relaxation keeps the starting symmetry unless such an order lowers it. All this is at 0 K, for perfectly ordered crystals, without zero-point energy, spin–orbit coupling, a Hubbard U or long-range dispersion forces. VASP gives the energies, forces and stresses, and our own optimiser moves the atoms and the cell, with the stress corrected for the finite cutoff.", "caveats": ["Holding 4f in the core can leave false steps in formation energy against La and Lu, which keep it in the valence. We haven't measured them in AM05. A frozen 4f shell overstates the lanthanides' contraction. In our r²SCAN tests against measured cells, insulators' volumes were typically 2% too large with Pr or Nd and 1 to 2% too small with Dy to Tm, against 0.5% too large with Y, La or Lu.", "Our PAW files hold the 4f electrons of Tm in the core, as those of a trivalent ion, so its 4f moments and levels are left out unless a method treats that shell by name."]}, "notes": ["Tm is calculated as trivalent, with its 4f electrons held in the core, so their moment and levels are left out.", "Holding 4f in the core can leave false steps in formation energy against La and Lu, which keep it in the valence. We haven't measured them in AM05. A frozen 4f shell overstates the lanthanides' contraction. In our r²SCAN tests against measured cells, insulators' volumes were typically 2% too large with Pr or Nd and 1 to 2% too small with Dy to Tm, against 0.5% too large with Y, La or Lu."], "structure": {"origin_choice": 2, "cell": {"a": 4.921, "b": 5.958, "c": 5.062}, "sites": [["Tm", "2a", 0.25, 0.25, 0.1558], ["Au", "2b", 0.25, 0.75, 0.1645], ["Au", "4e", 0.25, 0.5048, 0.6614]], "relaxed_in": "AM05", "starting_structure": "a calculated one from the Materials Project", "before_relaxation": {"space_group": "Pmmn", "origin_choice": 2, "cell": {"a": 4.958, "b": 6.078, "c": 5.097}, "sites": [["Tm", "2a", 0.25, 0.25, 0.1543], ["Au", "2b", 0.25, 0.75, 0.1644], ["Au", "4e", 0.25, 0.5051, 0.6612]]}}, "values": {"volume_Å3_per_atom": 18.55, "density_g_per_cm3": 17.0, "formation_energy_eV_per_atom": -0.734, "band_gap_eV": 0.0, "magnetic_order_without_4f_moments": "none"}, "notes_on_the_results": {"notes": ["Relaxed TmAu₃: space group Pmmn, 8 atoms in the primitive cell, 18.55 Å³ per atom, 17.00 g/cm³", "Neighbours: Tm has 12 Au at 2.93 to 3.01 Å [anticuboctahedron]. Au1 has 8 Au (2 at 2.91, 2 at 2.94 and 4 at 3.02 Å) and 4 Tm (2 at 2.95 and 2 at 2.98 Å) [anticuboctahedron]. Au2 has 8 Au at 2.91 to 3.04 Å and 4 Tm (1 at 2.93, 1 at 2.98 and 2 at 3.01 Å) [anticuboctahedron].", "Formation energy: −0.734 eV per atom, from hcp Tm (space group P6_3/mmc) and fcc Au (space group Fm-3m).", "Magnetism: no moments. No lower state came from starting with parallel spins. Tm's 4f moment is left out, since its 4f electrons are held in the core.", "Band gap (AM05): none, so it is a metal. The density of states at the Fermi level, averaged over about 0.1 eV, is 0.31 per eV per atom."]}, "run_times": {"this_calculation": ["The learned potential PET-OMat, first guess at the structure, which DFT may not use (8 atoms): 9 s on 4 vCPUs (AMD EPYC).", "VASP, AM05 single point, 4 runs (8 atoms): from 41 s (160 k-points, light settings) to 4.1 min (36 k-points, spin-polarised, light settings) on 16 vCPUs (AMD EPYC), summing to 7.6 min.", "The learned potential PET-OMat, finite-difference Hessian to precondition DFT's relaxation, 2 runs (8 atoms): 10 to 12 s each on 4 vCPUs (AMD EPYC).", "VASP, AM05 relaxation, 2 runs (8 atoms): 3.5 min (150 k-points, 4 steps) and 3.5 min (300 k-points, 3 steps) on 16 vCPUs (AMD EPYC).", "VASP, AM05 single point with band energies (8 atoms, 300 k-points, bands at 176 k-points): 3.4 min on 16 vCPUs (AMD EPYC).", "Together these used 4.8 vCPU-hours."]}}